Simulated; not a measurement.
{"formula": "CdCoFeF6", "space_group": "P4_2nm", "property": "relaxed structure and formation energy", "method": {"name": "r²SCAN+U (U = 2.3 eV on Co and 2.5 eV on Fe)", "program": "dft", "known_error": "On oxides and halides with a U in our tests, it missed measured formation enthalpies by 0.03 eV per atom and volumes by 1% on average. Its competing phases and elements may have used any of our builds. Put on one zero, their energies agreed within 0.13 meV per atom in nine of ten, but about one magnetic run in fifty ended in another state."}, "notes": ["A learned potential took the relaxation's first steps, and DFT finished it. No distortion of lower symmetry was looked for, except any that an order of spins or orbitals brings, so the crystal may be unstable against one.", "The hull is built from a list of measured and predicted phases of these elements, in the same method. Most of those were relaxed by a learned potential and then loosely by DFT, which in a few left the potential's cell as it was.", "The energies of the metals with a U, and of O₂, F₂ and Cl₂, each have a shift that is fitted to measured formation enthalpies.", "In our tests on fluorides of Cr and Co, the method favoured the metal's higher valence by about 0.2 eV per metal atom, which bears on the energy above the hull.", "A label such as F1 counts that element's sites, in the structure's order.", "The formation energy is relative to hcp Cd, Co's fitted energy, Fe's fitted energy and F₂'s fitted energy.", "Our list of phases has no other structure of this formula, so none was compared.", "In our tests on five chlorides and bromides, the gap in r²SCAN with a U was up to 1.5 eV too narrow. We have tested no fluoride, whose gap may be several eV too narrow.", "r²SCAN+U can choose the wrong magnetic order, or give one to a crystal that really has none."], "caution": "Some of these results are doubtful; see the notes after them.", "structure": {"cell": {"a": 4.837, "c": 10.004}, "sites": [["Cd", "2a", 0, 0, 0], ["Co", "2a", 0, 0, 0.3327], ["Fe", "2a", 0, 0, 0.6668], ["F", "4c", 0.1821, 0.1821, 0.4968], ["F", "4c", 0.2034, 0.2034, 0.177], ["F", "4c", 0.2053, 0.2053, 0.8262]], "relaxed_in": "r²SCAN+U (U = 2.3 eV on Co and 2.5 eV on Fe)", "before_relaxation": {"source": "a calculated one from the Alexandria database", "space_group": "P4_2nm", "cell": {"a": 4.924, "c": 10.075}, "sites": [["Cd", "2a", 0, 0, 0], ["Co", "2a", 0, 0, 0.3331], ["Fe", "2a", 0, 0, 0.6672], ["F", "4c", 0.1816, 0.1816, 0.4972], ["F", "4c", 0.2032, 0.2032, 0.1781], ["F", "4c", 0.2067, 0.2067, 0.8255]]}}, "values": {"formation_energy_eV_per_atom": -2.444, "energy_above_hull_meV_per_atom": 26, "band_gap_eV": 1.88, "gap_is_direct": false, "least_direct_gap_eV": 1.95, "density_g_per_cm3": 4.84, "volume_Å3_per_atom": 13.0, "magnetic_order": "ferrimagnetic", "kind_of_order_is_decided_in_this_method": true, "net_moment_μB_per_formula_unit": 1.0, "dimensions_of_bonding": 3, "is_polar": true, "nearest_neighbours_Å": {"Co–F": 2.02, "Fe–F": 2.03, "Cd–F": 2.18}, "neighbours": {"Cd": "6 F (2 at 2.18, 2 at 2.24 and 2 at 2.25 Å) [CdF₆ octahedron, angles 76 to 103°]", "Co": "6 F (2 at 2.02, 2 at 2.06 and 2 at 2.09 Å) [CoF₆ octahedron, angles 74 to 101°]", "Fe": "6 F (2 at 2.03, 2 at 2.11 and 2 at 2.13 Å) [FeF₆ octahedron, angles 72 to 102°]", "F1": "1 Co at 2.06 Å, 1 Fe at 2.11 Å and 1 Cd at 2.18 Å", "F2": "1 Fe at 2.03 Å, 1 Co at 2.09 Å and 1 Cd at 2.25 Å", "F3": "1 Co at 2.02 Å, 1 Fe at 2.13 Å and 1 Cd at 2.24 Å"}, "shortest_distances_of_other_pairs_Å": {"Cd–Co": 3.33, "Cd–Fe": 3.33, "Co–Fe": 3.34}, "lowest_mixture_of_other_formulas": [{"formula": "CdF2", "space_group": "Fm-3m", "share_of_atoms": 0.333, "formation_energy_eV_per_atom": -2.509, "structure_is_from": "the Materials Project"}, {"formula": "CoF2", "space_group": "P4_2/mnm", "share_of_atoms": 0.333, "formation_energy_eV_per_atom": -2.363, "structure_is_from": "the Materials Project"}, {"formula": "FeF2", "space_group": "P4_2/mnm", "share_of_atoms": 0.333, "formation_energy_eV_per_atom": -2.537, "structure_is_from": "the Materials Project"}], "energy_above_that_mixture_meV_per_atom": 26}, "notes_on_the_results": {"notes": ["Through its 6 F, Cd shares edges with 1 Co and 1 Fe, and corners with 4 Co and 4 Fe. Through its 6 F, Co shares edges with 1 Cd and 1 Fe, and corners with 4 Cd and 4 Fe. Through its 6 F, Fe shares edges with 1 Cd and 1 Co, and corners with 4 Cd and 4 Co.", "Occupations of the d shells' natural orbitals, out of 1 for each spin, with U = 2.3 eV on Co and 2.5 eV on Fe: Co, majority 1.00 × 5 and minority 1.00 × 2, 0.09, 0.08, 0.03; Fe, majority 1.00 × 4, 0.99 and minority 0.99, 0.09, 0.06, 0.03 × 2.", "The electrons with a U may settle in several states, and this is the lowest that a search found in this cell.", "The band gap runs from the top of the valence bands at Γ in the minority spin to the bottom of the conduction bands at Γ in the other. The least direct gap within one spin lies at Γ."]}, "run_times": {"relaxation_and_ground_state": ["The learned potential PET-OMat, first guess at the structure, which DFT may not use (18 atoms): 7 s on 4 vCPUs (AMD EPYC).", "r²SCAN+U single point, 18 runs: from 5 s (18 atoms, 32 k-points, light settings) to 47 s (18 atoms, 75 k-points, spin-polarised) on 4 vCPUs, summing to 3.5 min.", "r²SCAN+U single point, 7 runs (spin-polarised): from 7 s to 44 s (both of those: 36 atoms, 16 k-points, light settings) on 16 vCPUs, summing to 2.7 min.", "r²SCAN+U search for the lowest filling of the orbitals, 2 runs (18 atoms, 18 k-points, spin-polarised, light settings): 10 s to 3.0 min each on 4 vCPUs.", "r²SCAN+U relaxation (18 atoms, 75 k-points, spin-polarised, 5 steps): 21 s on 16 vCPUs (Intel Xeon).", "r²SCAN+U single point (18 atoms, 75 k-points, spin-polarised): 47 s on 4 vCPUs (AMD EPYC).", "r²SCAN+U single point with band energies, 2 runs (18 atoms, 192 k-points, spin-polarised): 18 s (bands at 3 k-points) and 27 s (bands at 45 k-points) on 16 vCPUs (Intel Xeon).", "Together these used 92 vCPU-minutes."]}}